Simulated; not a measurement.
{"formula": "La10Se19", "space_group": "P4_2/n", "property": "doping limits", "method": {"name": "r²SCAN+rVV10 supercells of the charged native defects, at one k-point, corrected for their size, and set against HSE06's band edges", "program": "VASP 6.6.1, with our DFT code for the band edges and the permittivity, and pydefect 0.10.1 for the correction", "known_error": "Where two crystals' limits differed by 0.75 eV or more, the one with the lower value had reached the higher measured carrier density in 26 of 26 p-type pairs, mostly against three oxides, and 36 of 47 n-type ones, and in wide gaps the limits can be too hopeful by 0.7 eV or more."}, "notes": ["A limit is the Fermi level at which the first of these native defects costs nothing, and says nothing of whether a dopant dissolves or is shallow."], "caution": "The crystal's structure or ground state is in some doubt; see the notes after the results.", "values": {"host_band_gap_eV": 1.05, "p_type_limit_above_valence_band_eV": 0.11, "n_type_limit_below_conduction_band_eV": -0.19, "growth_for_these_limits": "the best for each doping"}, "structure": {"origin_choice": 2, "cell": {"a": 9.462, "c": 17.107}, "sites": [["La", "4e", 0.75, 0.25, 0.1153], ["La", "8g", 0.043, 0.1528, 0.3795], ["La", "8g", 0.0543, 0.1482, 0.8964], ["Se", "2a", 0.25, 0.25, 0.25], ["Se", "4e", 0.75, 0.25, 0.4341], ["Se", "8g", 0.028, 0.6786, 0.2504], ["Se", "8g", 0.0486, 0.1522, 0.0736], ["Se", "8g", 0.0525, 0.1488, 0.5631], ["Se", "8g", 0.0708, 0.6145, 0.7492]], "relaxed_in": "r²SCAN+rVV10", "starting_structure": "a calculated one from the Materials Project"}, "ground_state": {"method": "r²SCAN+rVV10", "program": "our DFT code", "energy_above_hull_meV_per_atom": 0, "magnetic_order": "none"}, "notes_on_the_results": {"notes": ["The limits are from vacancies of La and Se; the vacancy of a whole Se₂ group; interstitial La and Se; the antisites La on Se and Se on La. Of the sites of Se, only three were calculated. Net charges are in brackets, with any spin. The elements' usual charges are no guide here, so each is taken with its electrons paired at growing charges of both signs, up to one that is too great for it, and beyond 4 only as far as its ions' full charges lead. One that involves only La keeps its usual charge, though. Unpaired electrons are tried where one of those states has a level for them. A listed state needn't be the defect's stable one anywhere in the gap, and at a high charge may include carriers that the host traps beside it. A defect that rebuilds its bonds in a way that wasn't calculated may cost less, which would make a limit too hopeful. No group was calculated as an interstitial. The supercell has 58 atoms, and its images lie 9.5 Å apart. There, at one mean-value k-point, away from Γ, VASP relaxed 134 defect structures with PBEsol, and then, with r²SCAN+rVV10, each defect's best at each charge that it held. A relaxation stops, often at its first step in the second functional, once it is predicted to gain under 4 meV more in the first or 8 meV in the second, and that gain is counted. One that runs out of steps may have up to 50 meV left. The size correction (after Kumagai and Oba) uses a static permittivity of 16 to 29 by axis.", "Aligned by the mean electrostatic potential, HSE06's valence-band top lies 0.20 eV below r²SCAN+rVV10's, and its conduction-band bottom 0.06 eV above r²SCAN+rVV10's, whose gap is 0.79 eV with the supercell's settings. The chemical potentials are bounded by the crystal's competing phases, calculated in our DFT code with r²SCAN+rVV10 at 0 K. Any lower form of its own formula is ignored.", "p-type limit: 0.11 eV, counted from the valence-band top into the gap. With the Fermi level there, the Se vacancy (2+) costs nothing. By HSE06's edges that is too near the edge to tell whether p-type doping is hindered. This is in the growth that favours p-type doping most, with chemical potentials, counted from the elements at 0 K, of −5.48 eV for La and −0.32 eV for Se, in equilibrium with solid LaSe₂ from the Materials Project.", "In that growth, with the Fermi level at the valence-band top, the formation energies, in the order in which the donors would pin it, are −0.22 eV for the Se vacancy (2+), −0.08 eV for interstitial Se (2+), 0.32 eV for interstitial Se (+, spin 1/2), 0.72 eV for the Se₂ vacancy (2+), 3.21 eV for La on Se (5+), 2.00 eV for Se on La (3+), 2.55 eV for La on Se (3+), 2.63 eV for interstitial La (3+), 3.81 eV for La on Se (4+, spin 1/2), 0.96 eV for the Se vacancy (+, spin 1/2), 2.12 eV for Se on La (2+, spin 1/2), 1.31 eV for the Se₂ vacancy (+, spin 1/2), 3.44 eV for La on Se (2+, spin 1/2), 3.59 eV for interstitial La (2+, spin 1/2), 2.35 eV for Se on La (+) and 4.04 eV for La on Se (+). Where a defect costs more at a greater charge, by these energies it never takes that charge with the Fermi level in the gap. Around the Se vacancy (2+), its 4 nearest La (at first 3.10 Å away) move about 0.15 Å outwards, and its 8 nearest Se (at first 3.29 to 3.69 Å away) move by up to 0.3 Å inwards.", "n-type limit: −0.19 eV, counted from the conduction-band bottom into the gap, and so inside the band. Only with the Fermi level there would the La vacancy (3−) cost nothing. By HSE06's edges that is too near the edge to tell whether n-type doping is hindered. This is in the growth that favours n-type doping most, with chemical potentials, counted from the elements at 0 K, of −5.12 eV for La and −0.51 eV for Se, in equilibrium with solid La₂Se₃ (structure by analogy). The limit depends on how stable solid La₂Se₃ really is, for which only a predicted structure was used.", "In that growth, with the Fermi level at the conduction-band bottom, the formation energies, in the order in which the acceptors would pin it, are 0.56 eV for the La vacancy (3−), 0.51 eV for the Se vacancy (2−), 1.87 eV for the Se vacancy (4−), 1.75 eV for the Se vacancy (3−, spin 1/2), 1.22 eV for the La vacancy (2−, spin 1/2), 1.27 eV for interstitial Se (2−), 0.64 eV for the Se vacancy (−, spin 1/2), 2.13 eV for Se on La (3−), 1.88 eV for Se on La (2−, spin 1/2), 1.27 eV for interstitial Se (−, spin 1/2), 5.01 eV for La on Se (3−), 2.25 eV for Se on La (−), 5.07 eV for La on Se (2−, spin 1/2) and 5.20 eV for La on Se (−). Where a defect costs more at a greater charge, by these energies it never takes that charge with the Fermi level in the gap. Around the La vacancy (3−), its 8 nearest Se (at first 3.03 to 3.22 Å away) move by up to 0.1 Å outwards and 0.1 Å inwards.", "The Se vacancy (4+), the Se vacancy (3+), the Se₂ vacancy (4+), the Se₂ vacancy (3+), interstitial Se (4+) and interstitial Se (3+) are left out, since each doesn't hold that charge here, and takes electrons from the valence band or from distant atoms. The Se₂ vacancy (2−), the Se₂ vacancy (−), interstitial Se (4−), interstitial Se (3−), Se on La (5−) and Se on La (4−) are left out, since each doesn't hold that charge here, and gives electrons to the conduction band or to distant atoms. Whether a defect holds a charge was tested only in PBEsol or r²SCAN, so a state that is left out might be held with the Fermi level between r²SCAN's band edge and HSE06's. Both limits lie beyond r²SCAN's own band edges, so such a state could pin the Fermi level sooner. A hole or an electron in a wide orbital that is made of a band's own states is taken to move with that band's edge from r²SCAN to HSE06. The formation energies above include that change, which is 0.12 eV for La on Se (−).", "The remaining notes are on the crystal's structure and ground state.", "At its size, the gap in r²SCAN+rVV10 is typically 20 to 40% too narrow, by our tests, and can be under half the real one."]}, "run_times": {"this_property": ["Our DFT code, r²SCAN single point, 2 runs (58 atoms): 16 s (8 k-points) and 30 s (36 k-points) on 16 vCPUs (AMD EPYC).", "Our DFT code, r²SCAN single point with band energies, 6 runs (58 atoms, 18 k-points): from 30 s (bands at 4 k-points) to 71 s (bands at 25 k-points) on 16 vCPUs, summing to 5.2 min.", "Our DFT code, HSE06 single point with band energies (58 atoms, 4 k-points, bands at 2 k-points): 34 min on 32 vCPUs (AMD EPYC).", "Our DFT code, r²SCAN DFPT Γ-point phonons, permittivity and Born charges with their ground state (58 atoms, 18 k-points, further k-points of its own for the field's response): 15 min on 16 vCPUs (AMD EPYC).", "pydefect, finite-size charge corrections, 164 runs: 2 to 4 s each on 4 vCPUs, summing to 8.0 min.", "Its runs, timed or not, include those on the perfect crystal, and any on an element, but not those behind its hull of competing phases."]}}